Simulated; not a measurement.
{"film": "Mo", "face": "Mo(110)", "precursor": "MoHCp(CO)3", "co_reactants": ["HCOOH"], "abbreviations": {"CpH": "cyclopentadiene, C5H6", "Cp": "cyclopentadienyl, C5H5"}, "about": "A calculated cycle of thermal atomic layer deposition (ALD), in growth on one face of the film itself, so it says nothing of nucleation on another material. Its values are calculated, and use a measurement only where they say so. The precursor and the process may never have been tried, and volatility wasn't calculated. * marks an adsorbed species, (g) a gas and (s) a solid. Formulas show which atoms are joined, and no multiple bonds.", "caveat": "In rev-vdW-DF2's tests of this slab with Cl, CO and an adatom, a finer k-mesh than the energies' moved an energy of adsorption by up to 0.03 eV (1.5%), a wider cell (where the site was the same) by 0.02 eV (0.8%), and more held layers by 0.02 eV (0.9%), where the percentages are of those energies' mean size. ", "series": ["Thermal ALD on Mo(110) with HCOOH, in which the metal's precursor changes", "Thermal ALD on Mo(110) from MoHCp(CO)3, in which the co-reactant changes", "Thermal ALD from MoHCp(CO)3 and HCOOH, in which the film or its face changes"], "conditions": "MoHCp(CO)3 at 10 Pa for 2 s, then HCOOH at 100 Pa for 10 s, each followed by 5 s in vacuum.", "method": {"slab": "The slab was cut from the crystal at rev-vdW-DF2's lattice (a = 3.149 Å), and is 6.7 Å thick, with its lowest 50% of atoms held.", "dft": "Plane-wave PAW DFT in our DFT code. Each adsorbed fragment and each step was calculated alone on a slab about 11 to 14 Å wide. Learned potentials proposed poses and paths, and rev-vdW-DF2 gave the structures and the adsorbates' harmonic vibrations. r²SCAN+rVV10, optB88-vdW and RPBE are single points on those. optB88-vdW is close kin to rev-vdW-DF2, so their agreement shows little. RPBE has no dispersion, and can leave a molecule unbound on those structures, which acts as a false barrier to its landing, so its kinetics means little for bulky precursors.", "network": "The steps were listed by rule: the loss of each ligand, the scissions of small fragments, chosen transfers of H and of ligands, and the ways to volatile products. A step outside that list may be faster. A metal complex or silane that any of our cycles doses is taken only in the pose in which it lands, even where a step makes it on the face. Some have a form that is lower by 0.2 to about 2 eV, so such a step can be far too slow. A larger ligand breaks down only by the one or two routes that a rough search with the learned potential PET-MAD found easiest, and takes H in one order. That choice matters: for one Ru precursor, adding other cycles' carbon fragments cut the growth 7 to 600 times, and the precursor's own deposition thousands of times.", "rates": "Harmonic transition-state theory, on the adsorbates' own modes less a saddle's lowest, with those under 50 cm⁻¹ raised to that, and ideal gases with their full entropy. There's no tunnelling, and equivalent paths count once. Diffusion and a molecule's landing in its adsorbed state are assumed to have no barrier. An atom joins or leaves a solid, with no barrier, as a bare adatom. On a flat face a lone one usually lies well above the solid, so the last ligand may leave more easily at a real step or island. A metal atom can also do so with one of the face's O, as at a kink, and in a further run with one halogen. Either can give etching, which may or may not be real. Where DFT's layers of a compound film's own elements, or of Al or Zn, gather into islands, atoms also pass straight between those and the solids, which can speed etching as well as growth, though a step's values are a lone adatom's. Other atoms first have to leave theirs.", "simulation": "Our own mean-field rate equations, with 15 sites a nm² and nothing fitted to measurements, ran from the clean face for up to 100 cycles. Residues can go on building up for thousands, so even a growth that isn't marked as still changing may later fall, or stop. By-products never return, one with a metal, Si or B but no C or H leaves no faster than its vapour pressure in that functional allows (where it isn't also a reactant, and the calculated solids and 100 Pa of O2 can make it up; RPBE's is often many powers of ten above the others', and can give false etching), and the face keeps its structure. In a cycle, residues stay on top and block the face, and a solid that their chemical potentials favour is only noted. The precursor was also run by itself, on the steps that all its cycles on this face share, and once more with its metal's carbides, nitrides, oxides and phosphides free to grow and one atomic layer of the film within reach. Any carbon of its own can also become graphite, with no barrier, in a third such run, and in no other. In those three its own O, and its N except on a nitride, are crowded as its other fragments are. No other solid has a surface of its own, so the model can miss the growth of an oxide that ends a real window. The cycles ended sooner only where they repeated exactly, or were very slow to integrate. Any others are marked as still changing if their deposit varied by over 5% plus 0.005 atoms a nm² in the last 30, unless they swing. A swing's mean can depend on the time steps. Bare foreign adatoms that are under 1e-20 a site name no solid, unless the face also holds islands of them, or bare carbon chains.", "crowding": "A fragment's binding weakens as in DFT's layers of it, or of one with the same two or more atoms other than H, and steeply beyond the densest, which a small cell can make too sharp for a large ligand. Any other, and NH3, is raised by the layer's spreading pressure times its van der Waals footprint, and if it's volatile by at most its binding. Any attraction in DFT's layers is left out, unless single atoms gather into islands. A gas with a calculated vapour pressure counts as volatile above 1e-4 Pa, a sharp switch that can itself start or stop the growth. Only this cycle's own layers lend their curves, so another cycle on this face may crowd the same fragment differently. A molecule that may lie on top of the layer takes almost no room, so one that evaporates slowly can pile up past a layer. A metal complex's saddle is raised as its reactants are, and any other by the mean of its two sides. There are no hydrogen bonds between unlike species, so NH3 and H2O are hindered too much. In 5678 of our rev-vdW-DF2 calculations of a fragment or a saddle in a layer of another, made after this rule was chosen, the mean rise was 0.52 eV, and 0.80 eV by this rule, whose mean error was 0.50 eV (77% of the rises' mean size). 40% of those layers were of O, CO, Cl or F, and 75% on pure metals. A full layer can jam, since a step's products need their whole size in it, which can give a false lack of growth. Growth can be very sensitive to those sizes: making one residue 7% smaller cut one cycle's a hundredfold, and giving fragments that differ only in H their own sizes, in place of one, moved some onsets by over 200 K, in several functionals alike. The model also assumes that H crowds only H, that bare metal atoms crowd only each other, that a co-reactant's own O, N, halogen, Si, B, Al or Zn species crowd only each other (but for O beside a halide or oxide precursor), and that all the rest crowd each other. In DFT's layers those groups do crowd each other. The assumption stands in for a real layer's defects and for reactions on top of it, so the groups' amounts can add up to more than a real face holds. One further run has a single group. Where a layer was calculated in two cells, and its lone fragment binds more strongly in the wider one than in the narrower, that gain is left out, as is any smaller repulsion."}, "checks_against_measurements": ["This model missed our pass mark against published processes (70% of each outcome right, and temperatures within 50 K, better than guessing their median and 75% in order). So did an earlier version, whose cases guided its changes. It ran at its own doses, on flat faces, and is fitted to no case, but wasn't built blind to any. Growth counted, self-limited or not, at any temperature that the paper tried, unless one foreign solid stayed favoured. The figures are rev-vdW-DF2's. Its new cases are too few for a pass. Of 6 processes that grew the metal, it grew it in 3, but all of those are just old cases with one more dose. In 6 that grew an oxide or a nitride, it grew no metal, but nothing else either. For 7 precursors, its temperatures of decomposition were a mean 219 K from the published ones (42% of the absolute temperature; +162 K with its sign), or 120 K (23%; +40 K) if their carbon can become graphite, against 85 K for guessing their median. Many of the published ones are only upper bounds, and one is disputed. On the old cases, which are no test of the changes, it grew the metal in 19 of the 24 that did (RPBE in 4, and rev-vdW-DF2 in 2 if every adsorbate crowds every other), and wrongly in 3 of the 11 that didn't. It was off by 78 K (16%; +58 K) in 18 lowest reported temperatures of growth, against 47 K for guessing, and by 267 K (50%; +255 K) in 8 of decomposition, or 126 K (24%; +37 K) with graphite, against 86 K. Temperatures outside 50 to 650 °C count as those ends, and without graphite 9 of the 15 precursors didn't decompose below 650 °C. Most of the processes that grew the metal burn the ligands of Ru, Rh or Ir, and none confirms the model's growth from a chloride, or of a silicide or an aluminide.", "Against the tabulated enthalpies of 26 whole reactions of 12 precursors (halides, carbonyls and RuO₄), for each molecule of precursor, the mean absolute error was 1.57 eV (47% of the mean size) in rev-vdW-DF2, 1.59 (47%) in r²SCAN+rVV10, 1.94 (57%) in optB88-vdW and 1.76 (52%) in RPBE. Every one was too far uphill in every method, so the methods' spread doesn't show this error. VASP repeated three of them in all but RPBE, and was a further 0.05 to 0.36 eV uphill (2% to 13% of the error). In rev-vdW-DF2, 93 differences between them of over 0.3 eV (5.1 on average) were 15% off, and 95% had the right sign. So rev-vdW-DF2 missed our pass mark (0.5 eV and 15%). For 3 that burn two precursors' ligands, the mean absolute error was 5.53 eV (8.9% of the mean size) in rev-vdW-DF2, 4.46 (7.1%) in r²SCAN+rVV10, 5.67 (9.1%) in optB88-vdW and 4.88 (7.8%) in RPBE. So rev-vdW-DF2 missed our pass mark (the same).", "Against 15 barriers of small molecules on Ru, Rh, Ir and NiAl, derived from measurements (three are those of functionals that match molecular beams, one of them RPBE), the mean absolute error was 0.41 eV (46% of the mean size) in rev-vdW-DF2, 0.50 (55%) in r²SCAN+rVV10, 0.35 (39%) in optB88-vdW and 0.16 (18%) in RPBE. On average rev-vdW-DF2 put the 7 from the gas 0.56 eV (77%) too low, the 5 splittings on the surface 0.29 eV (31%) too low and the 3 recombinations 0.28 eV (22%) too high. In rev-vdW-DF2, 29 differences between them of over 0.2 eV (0.87 on average) were 58% off, and 86% had the right sign. So rev-vdW-DF2 missed our pass mark (0.2 eV and 25%, with differences under 50% off and 85% right in sign). RPBE met it. Trends between faces are barely tested. No measured case had a halogen, a precursor or a large ligand, or was on Mo or a silicide.", "Against 9 binding energies of H, O and small molecules on Ru, Rh and Ir, derived from measurements, the mean absolute error was 0.33 eV (29% of the mean size) in rev-vdW-DF2, 0.49 (43%) in r²SCAN+rVV10, 0.33 (29%) in optB88-vdW and 0.29 (25%) in RPBE. In rev-vdW-DF2, all of them were too strong. RPBE's error is mostly that of NH₃ and two alkanes, which it binds too weakly or not at all. In rev-vdW-DF2, 7 differences between them of over 0.2 eV (0.61 on average) were 25% off, and 100% had the right sign. So rev-vdW-DF2 missed our pass mark (0.2 eV and 25%, with differences under 50% off and 85% right in sign). Trends between faces are barely tested. No measured case had a halogen, a precursor or a large ligand, or was on Mo or a compound."], "this_network": {"fragments": 79, "steps": {"with a saddle": 119, "with no saddle on their lowest proposed path": 1, "with an estimated top": 6, "dropped, since a fragment of theirs falls apart by itself": 1}, "layers": 13}, "how_steps_are_given": "Each functional's list is the reaction energy and the barrier (electronic, in eV), and log10 of the rate constant per second at 200, 300 and 400 °C. All are for the bare face, and count from reactants that lie apart, so crowding changes them. A rate is the constant times each reactant's coverage, and a landing's is for one site at its dose's pressure. The bonds and the prefactor are rev-vdW-DF2's, and the prefactor goes with the electronic barrier at 300 °C. The lists of fastest steps rank only scissions, chosen transfers and desorption, and not additions or most other reverse steps, which may be faster.", "cycle": {"simulation": "rev-vdW-DF2's at 250 °C", "outcome": "self-limited growth, with solid MoC favoured", "its last cycle's balance for each Mo atom, to two figures, without traces but with side reactions, which an endless supply of gas can make huge": "MoHCp(CO)3(g) + 3.2e+07 HCOOH(g) → Mo(s) + 0.16 CpH(g) + 3.2e+07 CO2(g) + 28 CO(g) + 3.2e+07 H2(g) + 17 H2O(g)", "route": "One closed route along that cycle's net flows, for one unit of Mo. Others run beside it, so its net reaction needn't be the balance.", "net": {"reaction": "MoHCp(CO)3(g) + 5 HCOOH(g) → Mo(s) + 13 CO(g) + 8 H2(g)", "electronic energy, and free energy at 200, 300 and 400 °C with each gas at 1 bar, in eV": {"rev-vdW-DF2": [14.55, 2.4, 0.31, -1.78], "r²SCAN+rVV10": [15.75, 3.59, 1.5, -0.59], "optB88-vdW": [13.63, 1.47, -0.61, -2.7], "RPBE": [12.47, 0.31, -1.77, -3.86]}, "agreement": "The functionals disagree on the sign at 300 °C, where they differ by up to 3.27 eV, or 312% of its mean size.", "by_other_methods": {"about": "Enthalpy at 298 K, partly from measurement. The gases and the solid's free atoms are in each method, in Gaussians, with rev-vdW-DF2's vibrations. The atoms condense by their elements' measured enthalpies of sublimation (CRC Handbook, 2000), and a compound forms from its elements in rev-vdW-DF2. It has no spin–orbit coupling, whose lowering of a heavy atom would put deposition further downhill. No rate or simulation uses it. Against the tabulated enthalpies of 12 reductions of gaseous halides and oxides by H₂, the mean absolute error was 0.46 eV (20% of the mean size) in ωB97M-V, 0.55 (23%) in ωB97M(2) and 0.35 (15%) in CCSD(T). So ωB97M-V missed our pass mark (0.5 eV and 15%). On the 26 reactions by which the slabs' methods were checked, the mean absolute error was 0.72 eV (21% of the mean size) in ωB97M-V, 0.85 (25%) in ωB97M(2) and 0.32 (9.4%) in CCSD(T). On the 3 that burn ligands, the mean absolute error was 1.68 eV (2.7% of the mean size) in ωB97M-V, 1.68 (2.7%) in ωB97M(2) and 0.32 (2.1%) in CCSD(T) (on the 1 that gave a value). No scored case had Rh or Ir.", "enthalpy_at_25_°C_eV": {"CCSD(T)": 7.85, "ωB97M-V": 8.29, "ωB97M(2)": 8.64}}}, "doses": [{"dose": "MoHCp(CO)3", "sum": "MoHCp(CO)3(g) → Mo(s) + 3 CO(g) + 3 H2(g) + 2 C2* + C*", "steps": [{"step": "MoHCp(CO)3(g) → MoHCp(CO)3*", "rev-vdW-DF2": [-5.47, 0.0, 3.7, 3.7, 3.6], "r²SCAN+rVV10": [-5.98, 0.0, 3.7, 3.7, 3.6], "optB88-vdW": [-5.23, 0.0, 3.7, 3.7, 3.6], "RPBE": [-2.89, 0.0, 3.7, 3.7, 3.6]}, {"step": "MoHCp(CO)3* → MoCp(CO)3* + H*, with no saddle by assumption", "note": "Many starts of MoHCp(CO)3* fell apart as they relaxed on the learned potential PET-MAD, so the simulation lets it split and rejoin with no saddle, beside any path that has one. DFT didn't test that.", "reaction_energy_eV": {"rev-vdW-DF2": -1.09, "r²SCAN+rVV10": -1.2, "optB88-vdW": -1.07, "RPBE": -1.14}}, {"step": "MoCp(CO)3* → MoCp(CO)2* + CO*", "rev-vdW-DF2": [0.14, 0.48, 8.3, 9.2, 9.8], "r²SCAN+rVV10": [0.05, 0.49, 8.3, 9.2, 9.8], "optB88-vdW": [0.1, 0.46, 8.5, 9.4, 10.0], "RPBE": [0.01, 0.44, 8.8, 9.6, 10.2], "bonds_at_the_saddle": "Mo–C 2.69 Å", "log10_prefactor": 13.4}, {"step": "CO* → CO(g)", "times": "3", "rev-vdW-DF2": [1.97, 1.97, -4.7, -1.1, 1.4], "r²SCAN+rVV10": [2.17, 2.17, -6.7, -2.8, -0.1], "optB88-vdW": [1.91, 1.91, -4.0, -0.5, 1.8], "RPBE": [1.45, 1.45, 0.9, 3.5, 5.3], "log10_prefactor": 16.2}, {"step": "MoCp(CO)2* + H* → MoHCp(CO)2*", "rev-vdW-DF2": [0.35, 0.41, 8.5, 9.3, 9.9], "r²SCAN+rVV10": [0.42, 0.51, 7.5, 8.4, 9.1], "optB88-vdW": [0.37, 0.43, 8.3, 9.2, 9.7], "RPBE": [0.36, 0.36, 8.5, 9.3, 9.9], "bonds_at_the_saddle": "Mo–H 2.29 Å", "log10_prefactor": 12.9}, {"step": "MoHCp(CO)2* → MoHCp(CO)* + CO*", "rev-vdW-DF2": [0.32, 0.45, 8.3, 9.2, 9.7], "r²SCAN+rVV10": [0.26, 0.45, 8.3, 9.2, 9.8], "optB88-vdW": [0.24, 0.41, 8.7, 9.5, 10.0], "RPBE": [0.06, 0.41, 8.8, 9.5, 10.1], "bonds_at_the_saddle": "Mo–C 2.60 Å", "log10_prefactor": 13.1}, {"step": "MoHCp(CO)* → MoH(Cp)* + CO*", "note": "Its top isn't a converged saddle, but is held where a learned potential's was. In DFT further bonds parted beyond its top.", "rev-vdW-DF2": [0.61, 0.95, 3.4, 5.2, 6.4], "r²SCAN+rVV10": [0.66, 0.96, 3.2, 5.0, 6.3], "optB88-vdW": [0.7, 0.91, 3.9, 5.6, 6.7], "RPBE": [1.02, 1.02, 3.6, 5.4, 6.6], "log10_prefactor": 13.5}, {"step": "MoH(Cp)* → Mo(Cp)* + H*", "rev-vdW-DF2": [0.06, 0.33, 9.8, 10.4, 10.8], "r²SCAN+rVV10": [0.04, 0.34, 9.7, 10.3, 10.7], "optB88-vdW": [0.07, 0.36, 9.4, 10.1, 10.5], "RPBE": [0.06, 0.35, 9.6, 10.2, 10.6], "bonds_at_the_saddle": "Mo–H 2.90 Å", "log10_prefactor": 13.3}, {"step": "Mo(Cp)* → Mo* + (Cp)*", "rev-vdW-DF2": [-0.03, 0.15, 11.0, 11.3, 11.5], "r²SCAN+rVV10": [-0.05, 0.18, 10.7, 11.1, 11.3], "optB88-vdW": [-0.07, 0.11, 11.4, 11.7, 11.9], "RPBE": [-0.12, 0.11, 11.4, 11.6, 11.8], "bonds_at_the_saddle": "Mo–C 3.27 Å", "log10_prefactor": 12.6}, {"step": "(Cp)* → CHCHCHCHCH*", "rev-vdW-DF2": [-0.53, 0.63, 6.7, 7.8, 8.6], "r²SCAN+rVV10": [-0.61, 0.65, 6.6, 7.7, 8.5], "optB88-vdW": [-0.52, 0.66, 6.4, 7.6, 8.4], "RPBE": [-0.46, 0.69, 6.2, 7.4, 8.2], "bonds_at_the_saddle": "C–C 2.00 Å", "log10_prefactor": 13.4}, {"step": "CHCHCHCHCH* → CHCHCCHCH* + H*", "rev-vdW-DF2": [-0.44, 0.43, 10.5, 11.0, 11.4], "r²SCAN+rVV10": [-0.53, 0.4, 10.7, 11.2, 11.6], "optB88-vdW": [-0.42, 0.48, 9.9, 10.5, 11.0], "RPBE": [-0.38, 0.49, 9.8, 10.5, 10.9], "bonds_at_the_saddle": "C–H 1.54 Å", "log10_prefactor": 14.8}, {"step": "CHCHCCHCH* → CHCHC* + C2H2*", "rev-vdW-DF2": [-0.74, 0.59, 7.0, 8.1, 8.9], "r²SCAN+rVV10": [-0.89, 0.61, 6.8, 7.9, 8.7], "optB88-vdW": [-0.68, 0.65, 6.4, 7.6, 8.4], "RPBE": [-0.75, 0.61, 6.9, 8.0, 8.8], "bonds_at_the_saddle": "C–C 1.98 Å", "log10_prefactor": 13.3}, {"step": "CHCHC* → CHC* + CH*", "rev-vdW-DF2": [-0.91, 0.38, 9.2, 9.9, 10.3], "r²SCAN+rVV10": [-1.03, 0.37, 9.4, 10.0, 10.4], "optB88-vdW": [-0.91, 0.4, 9.0, 9.7, 10.2], "RPBE": [-0.94, 0.39, 9.2, 9.8, 10.3], "bonds_at_the_saddle": "C–C 1.86 Å", "log10_prefactor": 13.2}, {"step": "C2H2* → CHC* + H*", "rev-vdW-DF2": [-0.03, 1.07, 3.5, 5.3, 6.5], "r²SCAN+rVV10": [-0.08, 1.12, 3.0, 4.8, 6.1], "optB88-vdW": [-0.01, 1.1, 3.2, 5.0, 6.3], "RPBE": [0.01, 1.12, 3.0, 4.9, 6.2], "bonds_at_the_saddle": "C–H 1.69 Å", "log10_prefactor": 14.7}, {"step": "CHC* → C2* + H*", "times": "2", "rev-vdW-DF2": [-0.15, 1.0, 3.8, 5.5, 6.6], "r²SCAN+rVV10": [-0.21, 1.02, 3.6, 5.3, 6.5], "optB88-vdW": [-0.14, 1.05, 3.3, 5.1, 6.3], "RPBE": [-0.1, 1.05, 3.3, 5.0, 6.3], "bonds_at_the_saddle": "C–H 1.39 Å", "log10_prefactor": 14.3}, {"step": "CH* → C* + H*", "rev-vdW-DF2": [-0.01, 1.11, 2.3, 4.2, 5.5], "r²SCAN+rVV10": [-0.03, 1.18, 1.5, 3.5, 4.9], "optB88-vdW": [0.04, 1.17, 1.6, 3.6, 5.0], "RPBE": [0.16, 1.24, 0.9, 3.0, 4.5], "bonds_at_the_saddle": "C–H 1.53 Å", "log10_prefactor": 13.9}, {"step": "2 H* → H2*, with no saddle by assumption", "times": "3", "note": "Many starts of H2* fell apart as they relaxed on the learned potential PET-MAD, so the simulation lets it split and rejoin with no saddle, beside any path that has one. DFT didn't test that.", "reaction_energy_eV": {"rev-vdW-DF2": 1.01, "r²SCAN+rVV10": 1.13, "optB88-vdW": 0.99, "RPBE": 0.95}}, {"step": "H2* → H2(g)", "times": "3", "rev-vdW-DF2": [0.4, 0.4, 10.5, 11.1, 11.6], "r²SCAN+rVV10": [0.49, 0.49, 9.5, 10.3, 10.9], "optB88-vdW": [0.35, 0.35, 11.0, 11.6, 11.9], "RPBE": [0.21, 0.21, 12.6, 12.8, 13.0], "log10_prefactor": 14.7}, {"step": "Mo* → Mo(s)", "reaction_energy_eV": {"rev-vdW-DF2": -1.12, "r²SCAN+rVV10": -1.18, "optB88-vdW": -1.03, "RPBE": -0.99}}]}, {"dose": "HCOOH", "sum": "5 HCOOH(g) + 2 C2* + C* → 10 CO(g) + 5 H2(g)", "steps": [{"step": "HCOOH(g) → HCOOH*", "times": "5", "rev-vdW-DF2": [-1.69, 0.0, 5.1, 5.0, 5.0], "r²SCAN+rVV10": [-1.93, 0.0, 5.1, 5.0, 5.0], "optB88-vdW": [-1.72, 0.0, 5.1, 5.0, 5.0], "RPBE": [-0.67, 0.0, 5.1, 5.0, 5.0]}, {"step": "HCOOH* → COOH* + H*", "times": "5", "rev-vdW-DF2": [-0.42, 0.42, 10.2, 10.8, 11.2], "r²SCAN+rVV10": [-0.53, 0.41, 10.3, 10.9, 11.3], "optB88-vdW": [-0.34, 0.49, 9.4, 10.1, 10.7], "RPBE": [-0.51, 0.29, 11.6, 12.0, 12.2], "bonds_at_the_saddle": "C–H 1.40 Å", "log10_prefactor": 14.5}, {"step": "COOH* → CO* + OH*", "times": "5", "rev-vdW-DF2": [-1.19, 0.37, 9.3, 10.0, 10.4], "r²SCAN+rVV10": [-1.26, 0.44, 8.6, 9.4, 9.9], "optB88-vdW": [-1.26, 0.32, 9.9, 10.4, 10.8], "RPBE": [-1.15, 0.38, 9.2, 9.8, 10.3], "bonds_at_the_saddle": "C–O 1.84 Å", "log10_prefactor": 13.2}, {"step": "OH* → H* + O*", "times": "5", "rev-vdW-DF2": [-1.12, 0.65, 8.0, 8.9, 9.6], "r²SCAN+rVV10": [-1.17, 0.69, 7.6, 8.6, 9.3], "optB88-vdW": [-1.12, 0.7, 7.4, 8.5, 9.2], "RPBE": [-1.11, 0.64, 8.1, 9.0, 9.7], "bonds_at_the_saddle": "O–H 1.16 Å", "log10_prefactor": 14.6}, {"step": "C2* + H* → CHC*", "times": "2", "rev-vdW-DF2": [0.15, 1.15, 1.3, 3.4, 4.9], "r²SCAN+rVV10": [0.21, 1.24, 0.4, 2.6, 4.2], "optB88-vdW": [0.14, 1.19, 0.9, 3.0, 4.6], "RPBE": [0.1, 1.15, 1.3, 3.4, 4.9], "bonds_at_the_saddle": "C–H 1.39 Å", "log10_prefactor": 13.5}, {"step": "CHC* + H* → C2H2*", "times": "2", "rev-vdW-DF2": [0.03, 1.1, 2.0, 4.1, 5.5], "r²SCAN+rVV10": [0.08, 1.2, 1.0, 3.2, 4.8], "optB88-vdW": [0.01, 1.11, 1.9, 4.0, 5.4], "RPBE": [-0.01, 1.1, 2.0, 4.1, 5.5], "bonds_at_the_saddle": "C–H 1.69 Å", "log10_prefactor": 13.8}, {"step": "C2H2* → 2 CH*", "times": "2", "rev-vdW-DF2": [-0.02, 1.07, 2.5, 4.4, 5.8], "r²SCAN+rVV10": [-0.13, 1.07, 2.5, 4.4, 5.8], "optB88-vdW": [-0.04, 1.06, 2.6, 4.5, 5.8], "RPBE": [-0.05, 1.07, 2.5, 4.4, 5.8], "bonds_at_the_saddle": "C–C 2.02 Å", "log10_prefactor": 13.8}, {"step": "CO* → CO(g)", "times": "10", "values": "as above"}, {"step": "CH* + O* → HCO*", "times": "5", "rev-vdW-DF2": [1.84, 2.14, -9.7, -5.7, -2.9], "r²SCAN+rVV10": [2.01, 2.3, -11.4, -7.1, -4.1], "optB88-vdW": [1.86, 2.13, -9.7, -5.7, -2.9], "RPBE": [1.83, 2.15, -9.9, -5.8, -3.0], "bonds_at_the_saddle": "C–O 1.76 Å", "log10_prefactor": 13.1}, {"step": "HCO* → CO* + H*", "times": "5", "rev-vdW-DF2": [-0.12, 0.67, 7.5, 8.6, 9.4], "r²SCAN+rVV10": [-0.16, 0.69, 7.3, 8.4, 9.2], "optB88-vdW": [-0.1, 0.7, 7.2, 8.3, 9.2], "RPBE": [-0.27, 0.53, 9.0, 9.8, 10.4], "bonds_at_the_saddle": "C–H 1.42 Å", "log10_prefactor": 14.5}, {"step": "C* + H* → CH*", "rev-vdW-DF2": [0.01, 1.12, 1.5, 3.6, 5.0], "r²SCAN+rVV10": [0.03, 1.21, 0.5, 2.7, 4.3], "optB88-vdW": [-0.04, 1.13, 1.4, 3.5, 4.9], "RPBE": [-0.16, 1.08, 1.9, 3.9, 5.3], "bonds_at_the_saddle": "C–H 1.53 Å", "log10_prefactor": 13.4}, {"step": "2 H* → H2*, with no saddle by assumption", "times": "5", "values": "as above"}, {"step": "H2* → H2(g)", "times": "5", "values": "as above"}]}]}, "competing_reactions": {"fastest_steps_of_each_reactant_and_ligand": {"MoHCp(CO)3*": [{"step": "MoHCp(CO)3* → MoCp(CO)3* + H*", "rev-vdW-DF2": [-1.09, 0.01, 13.0, 13.1, 13.1], "r²SCAN+rVV10": [-1.2, 0.01, 13.0, 13.1, 13.1], "optB88-vdW": [-1.07, 0.01, 13.0, 13.1, 13.1], "RPBE": [-1.14, 0.01, 13.0, 13.1, 13.1], "bonds_at_the_saddle": "Mo–H 2.08 Å", "log10_prefactor": 13.1}, {"step": "MoHCp(CO)3* → MoHCp(CO)2* + CO*", "rev-vdW-DF2": [-0.61, 0.03, 12.3, 12.3, 12.4], "r²SCAN+rVV10": [-0.73, 0.01, 12.5, 12.5, 12.5], "optB88-vdW": [-0.61, 0.02, 12.4, 12.5, 12.5], "RPBE": [-0.77, 0.01, 12.5, 12.5, 12.5], "bonds_at_the_saddle": "Mo–C 2.45 Å", "log10_prefactor": 12.6}, {"step": "MoHCp(CO)3* → MoH(cyclo[CCHCHCHCH])(CO)3* + H*", "rev-vdW-DF2": [-0.04, 1.72, -2.4, 0.5, 2.5], "r²SCAN+rVV10": [-0.1, 1.82, -3.5, -0.4, 1.8], "optB88-vdW": [0.06, 1.82, -3.4, -0.3, 1.8], "RPBE": [0.2, 2.03, -5.7, -2.2, 0.2], "bonds_at_the_saddle": "C–H 1.54 Å", "log10_prefactor": 15.6}, {"step": "MoHCp(CO)3* → MoHCp(CO)3(g)", "rev-vdW-DF2": [5.47, 5.47, -38.0, -27.7, -20.6], "r²SCAN+rVV10": [5.98, 5.98, -43.4, -32.2, -24.4], "optB88-vdW": [5.23, 5.23, -35.4, -25.6, -18.8], "RPBE": [2.89, 2.89, -10.5, -5.0, -1.2], "log10_prefactor": 20.4}], "HCOOH*": [{"step": "HCOOH* → HCO* + OH*", "rev-vdW-DF2": [-1.5, 0.25, 11.0, 11.5, 11.7], "r²SCAN+rVV10": [-1.63, 0.28, 10.7, 11.2, 11.5], "optB88-vdW": [-1.49, 0.22, 11.3, 11.7, 12.0], "RPBE": [-1.39, 0.21, 11.4, 11.8, 12.0], "bonds_at_the_saddle": "C–O 1.89 Å", "log10_prefactor": 13.7}, {"step": "HCOOH* → COOH* + H*", "values": "as above"}, {"step": "HCOOH* → CHOH* + O*", "rev-vdW-DF2": [-1.13, 0.38, 9.3, 10.0, 10.5], "r²SCAN+rVV10": [-1.21, 0.4, 9.1, 9.8, 10.3], "optB88-vdW": [-1.1, 0.36, 9.5, 10.1, 10.6], "RPBE": [-1.12, 0.39, 9.2, 9.9, 10.4], "bonds_at_the_saddle": "O–C 1.92 Å", "log10_prefactor": 13.3}, {"step": "HCOOH* → HCOOH(g)", "rev-vdW-DF2": [1.69, 1.69, 0.1, 3.2, 5.3], "r²SCAN+rVV10": [1.93, 1.93, -2.5, 1.0, 3.5], "optB88-vdW": [1.72, 1.72, -0.2, 2.9, 5.0], "RPBE": [0.67, 0.67, 11.0, 12.1, 12.9], "log10_prefactor": 18.0}], "(Cp)*": [{"step": "(Cp)* → CHCHCHCHCH*", "values": "as above"}, {"step": "(Cp)* → cyclo[CCHCHCHCH]* + H*", "rev-vdW-DF2": [-0.31, 0.75, 6.2, 7.3, 8.2], "r²SCAN+rVV10": [-0.41, 0.75, 6.2, 7.4, 8.2], "optB88-vdW": [-0.29, 0.8, 5.7, 6.9, 7.8], "RPBE": [-0.27, 0.78, 5.9, 7.1, 8.0], "bonds_at_the_saddle": "C–H 1.51 Å", "log10_prefactor": 14.0}], "CO*": [{"step": "CO* → C* + O*", "rev-vdW-DF2": [-1.73, 0.83, 3.9, 5.4, 6.4], "r²SCAN+rVV10": [-1.88, 0.9, 3.1, 4.7, 5.8], "optB88-vdW": [-1.71, 0.82, 4.0, 5.4, 6.4], "RPBE": [-1.4, 1.03, 1.8, 3.6, 4.9], "bonds_at_the_saddle": "C–O 1.88 Å", "log10_prefactor": 12.7}, {"step": "CO* → CO(g)", "values": "as above"}]}, "the_precursor_alone": {"about": "One dose and purge of the precursor on the clean face at 400 °C, in rev-vdW-DF2's simulation.", "gases_given_off_less_taken_up_per_nm2": {"CO(g)": 8.3, "H2(g)": 7.2, "MoHCp(CO)3(g)": -3.1, "CpH(g)": 0.72, "C2H2(g)": 0.03}, "left_on_each_nm2": {"C2*": 6.2, "O*": 1.1, "C*": 0.82}, "one_of_its_routes": "MoHCp(CO)3(g) → Mo(s) + CpH(g) + 3 CO(g)", "steps": [{"step": "MoHCp(CO)3(g) → MoHCp(CO)3*", "values": "as above"}, {"step": "MoHCp(CO)3* → MoCp(CO)3* + H*, with no saddle by assumption", "values": "as above"}, {"step": "MoCp(CO)3* → MoCp(CO)2* + CO*", "values": "as above"}, {"step": "MoCp(CO)2* + H* → MoHCp(CO)2*", "values": "as above"}, {"step": "MoHCp(CO)2* → MoHCp(CO)* + CO*", "values": "as above"}, {"step": "MoHCp(CO)* → MoH(Cp)* + CO*", "values": "as above"}, {"step": "MoH(Cp)* → Mo(Cp)* + H*", "values": "as above"}, {"step": "Mo(Cp)* → Mo* + (Cp)*", "values": "as above"}, {"step": "(Cp)* + H* → CpH*", "rev-vdW-DF2": [0.68, 0.93, 3.5, 5.2, 6.4], "r²SCAN+rVV10": [0.73, 0.98, 2.9, 4.7, 6.0], "optB88-vdW": [0.66, 0.98, 3.0, 4.7, 6.0], "RPBE": [0.63, 0.95, 3.3, 5.0, 6.2], "bonds_at_the_saddle": "C–H 1.48 Å", "log10_prefactor": 13.3}, {"step": "CpH* → CpH(g)", "rev-vdW-DF2": [2.52, 2.52, -8.9, -4.2, -0.9], "r²SCAN+rVV10": [2.81, 2.81, -12.0, -6.7, -3.1], "optB88-vdW": [2.36, 2.36, -7.2, -2.8, 0.3], "RPBE": [1.12, 1.12, 6.1, 8.1, 9.6], "log10_prefactor": 18.0}, {"step": "CO* → CO(g)", "times": "3", "values": "as above"}, {"step": "Mo* → Mo(s)", "values": "as above"}]}, "by_thermodynamics": {"about": "Each reactant's most favourable overall reaction by itself or with the film, whatever its rate, among the calculated solids and this network's gases, by rev-vdW-DF2's free energy at 300 °C.", "MoHCp(CO)3": {"reaction": "33/2 Mo(s) + MoHCp(CO)3(g) → 8 Mo2C(s) + 3/2 MoO2(s) + 3 H2(g)", "electronic energy, and free energy at 200, 300 and 400 °C with each gas at 1 bar, in eV": {"rev-vdW-DF2": [-9.75, -10.88, -10.96, -11.05], "r²SCAN+rVV10": [-9.44, -10.58, -10.65, -10.75], "optB88-vdW": [-9.63, -10.77, -10.84, -10.93], "RPBE": [-5.79, -6.93, -7.0, -7.09]}, "agreement": "The functionals agree on the sign at 300 °C, where they differ by up to 3.96 eV, or 40% of its mean size."}, "HCOOH": {"reaction": "3 Mo(s) + HCOOH(g) → Mo2C(s) + MoO2(s) + H2(g)", "electronic energy, and free energy at 200, 300 and 400 °C with each gas at 1 bar, in eV": {"rev-vdW-DF2": [-2.92, -2.76, -2.68, -2.61], "r²SCAN+rVV10": [-3.05, -2.89, -2.81, -2.74], "optB88-vdW": [-3.18, -3.03, -2.95, -2.87], "RPBE": [-1.71, -1.56, -1.48, -1.4]}, "agreement": "The functionals agree on the sign at 300 °C, where they differ by up to 1.47 eV, or 59% of its mean size."}}, "decomposition_in_the_gas": {"method": "Single points in Gaussian bases in our DFT code, on PBE0-D3(BJ) structures, for the single steps that a search with the learned potential OrbMol-v2 found likeliest. Saddles have transition-state theory's rates, and bonds that break without one a ceiling, from rejoining at every collision. The rates are for 10 Pa of the vapour in 100 Pa of N2, and are forward ones alone, so less is lost where the products rejoin. Surfaces, chains and routes of several steps aren't counted, and can be far faster. Against 5 measured rates of silanes' and aluminium alkyls' eliminations at high pressure, the rates were off by a mean factor of 18.1 in ωB97M-V, 19.8 in PBE0-D3(BJ) and 86.0 in r²SCAN-D4. As free-energy barriers, in ωB97M-V, 8 differences between them of over 0.2 eV (0.68 on average) were 29% off, and 100% had the right sign. So ωB97M-V missed our pass mark (tenfold, with differences under 50% off and 85% right in sign). No transition metal's rate was checked, nor the slowing at low pressure. These rates aren't in the simulation.", "MoHCp(CO)3": {"fastest_at_400_°C": "MoHCp(CO)3 → MoHCp(CO)2 + CO", "log10 of a ceiling on the calculated channels' forward rate per second at 200, 300 and 400 °C": {"ωB97M-V": [-4.3, -0.5, 2.2], "PBE0-D3(BJ)": [-7.6, -3.2, -0.1], "r²SCAN-D4": [-8.1, -3.6, -0.4], "ωB97M(2)": [-6.0, -1.8, 1.1], "CCSD(T)": [-5.2, -1.2, 1.6]}}, "HCOOH": {"fastest_at_400_°C": "HCOOH → H2O + CO", "log10 of the calculated channels' forward rate per second at 200, 300 and 400 °C": {"ωB97M-V": [-18.4, -13.1, -9.4], "PBE0-D3(BJ)": [-18.0, -12.8, -9.1], "r²SCAN-D4": [-16.7, -11.7, -8.2], "ωB97M(2)": [-18.3, -13.0, -9.3], "CCSD(T)": [-18.4, -13.1, -9.3]}}}}, "simulated_growth": {"about": "Simulated every 25 °C. Growth is the metal's atoms a nm² in the last cycle, and counts from 0.15. It's unlimited, as in chemical vapour deposition, if it's over 30 or if a dose of the precursor by itself still deposits over a quarter as much after 200 to 1,900 s of it, on the shared steps, which lack any traps or routes that this cycle's add. That deposit may then still be changing, by tenfold or more. What one reactant deposits otherwise is named at about that share, and etching is a net loss of the metal. Such rates assume an endless supply of gas. Self-limited growth needn't be saturated, since the cycle may clear the residues that stop a reactant by itself. A window is where growth is self-limited, the metal's share of the deposit is within 9 at.% of the film's, the precursor doesn't go on depositing with its residues, and no foreign solid is named. One is named only if it's favoured at the end of every dose (in unlimited growth, of the precursor's), among the elements and the incomplete set of compounds, nearly all binary, that were calculated. The face also has to hold over one atom a nm² of each of its foreign elements, even if only in whole ligands, so a solid may be favoured within a window too. Of several, the one that gains most for each of its atoms is named, though another may be more stable. Where the cycles swing, and no solid passes that test in all of them, one that passes it in over half of them is named. Wherever growth passed those tests as self-limited, up to five cycles were also run with the precursor's dose 100 times as long, and likewise with that of any co-reactant with Al or Zn. The precursor's part of a deposit is its metal, and that co-reactant's is all the rest. Unless that part was then under 4.5 atoms a nm², or under 7.5 times the usual growth, whole runs followed with the dose 10 and 100 times as long, and one that swings gives its mean. A rise from one length to the next is steep if each usual dose's length adds over 0.15 atoms a nm², and over a quarter of the usual growth. Growth doesn't count as self-limited where that part passes 45 atoms a nm² (80 for the precursor on a metal, with a co-reactant of Si or B, or with one of Al or Zn where the precursor alone deposits under 0.15) with or after a steep rise, even if it then levels off. Where the hundredfold dose gave under 45, but over 13.5 and over 22.5 times the usual growth, a dose 1,000 times as long was run too, which counts only if its own rise is steep. All those runs start from the clean face, which a longer dose can poison sooner, so a rise can be missed. The amounts are given up to 400 °C, and not for the further runs. All four functionals put every checked deposition from a halide, a carbonyl or RuO4 too far uphill, by about half of its enthalpy's mean size, so a lack of growth, or etching, may be false even where they agree.", "doubt": "The precursor's carbon has no sink in the model's main runs, so any that stays shuts the face, and limits the growth by assumption. A lack of deposition by the precursor alone, or a window's upper end, is therefore no sign that it's stable. In the other limit, if its carbon can also become graphite with no barrier, which may be too easy, the precursor alone first goes on depositing at 250 °C in rev-vdW-DF2. Only bare C atoms and chains become graphite, so any other fragments can jam the face, and delay that by over 100 K. At 350 and 525 °C in r²SCAN+rVV10 the cycles don't settle, but swing, and their mean is given. Such swings need the model's uniform layer, and may not be real. Near or below the simulated amounts of O*, DFT's layers rebuild the face or react, so their saturation is unsure, and a real face may go on reacting.", "rev-vdW-DF2": {"outcomes": {"50 to 150 °C": "no growth of Mo, with solid C favoured", "175 to 200 °C": "no growth of Mo, with solid MoO2 favoured", "225 °C": "no growth of Mo, with solid MoC favoured", "250 °C": "self-limited growth, with solid MoC favoured", "275 to 425 °C": "no growth of Mo, with solid C favoured", "450 °C": "self-limited growth, with solid C favoured", "475 to 650 °C": "self-limited growth"}, "°C": [100, 150, 200, 250, 300, 350, 400], "Mo in a cycle": [0, 0, 0.015, 0.43, 0, 0, 0], "Mo from the precursor alone, with no sink for its carbon": [0, 0, 0.027, 0, 0, 0, 0], "Mo from the precursor alone, if its residues can form solids, and its carbon graphite, with no barrier": [0, 0, 0.021, 0.62, 7.1, 100, 1000], "still_changing_in_the_last_cycle": "175 °C", "where_the_layer_swings_from_cycle_to_cycle_so_that_the_last_ones'_mean_is_given": "450 °C", "C left in broken ligands by its first dose": [0, 0.014, 0.25, 3.3, 14, 14, 13], "at_225_°C_where_the_cycles_give_no_growth": {"left_on_each_nm2": {"O*": 14, "C2*": 6.4, "C*": 1.0, "H*": 0.21}, "most_limiting_step": "CO* → CO(g), in the dose and purge of HCOOH. Its barrier on the bare face is 1.97 eV. Made ten times faster both ways, it raises the growth a few cycles later from 0.077 to 0.26, the most of 41 tried that pile up no residue. Over the last 20 of 200 more cycles the mean growth is 0.26 with that haste, and 0.077 without."}}, "r²SCAN+rVV10": {"outcomes": {"50 to 150 °C": "no growth of Mo, with solid C favoured", "175 to 250 °C": "no growth of Mo, with solid MoO2 favoured", "275 °C": "self-limited growth, with solid MoC favoured", "300 to 325 °C": "no growth of Mo, with solid C favoured", "350 °C": "self-limited growth, with solid C favoured", "375 to 450 °C": "no growth of Mo, with solid C favoured", "475 to 500 °C": "self-limited growth, with solid C favoured", "525 to 650 °C": "self-limited growth"}, "°C": [100, 150, 200, 250, 300, 350, 400], "Mo in a cycle": [0, 0, 0, 0.12, 0, 0.26, 0], "Mo from the precursor alone, with no sink for its carbon": [0, 0, 0.0055, 0.027, 0, 0, 0], "Mo from the precursor alone, if its residues can form solids, and its carbon graphite, with no barrier": [0, 0, 0.0053, 0.14, 2.5, 32, 400], "still_changing_in_the_last_cycle": "200 °C", "where_the_layer_swings_from_cycle_to_cycle_so_that_the_last_ones'_mean_is_given": "350 and 450 to 525 °C", "C left in broken ligands by its first dose": [0, 0, 0.047, 0.86, 11, 14, 13], "at_250_°C_where_the_cycles_give_no_growth": {"left_on_each_nm2": {"O*": 14, "C2*": 6.4, "H*": 2.1, "C*": 0.95}, "most_limiting_step": "CH* + O* → HCO*, in the dose and purge of HCOOH. Its barrier on the bare face is 2.30 eV. Made ten times faster both ways, it raises the growth a few cycles later from 0.12 to 0.38, the most of 42 tried that pile up no residue. Over the last 20 of 200 more cycles the mean growth is 0.38 with that haste, and 0.12 without."}}, "optB88-vdW": {"outcomes": {"50 to 100 °C": "no growth of Mo, with solid C favoured", "125 to 200 °C": "no growth of Mo, with solid MoO2 favoured", "225 °C": "self-limited growth, with solid MoO2 favoured", "250 to 450 °C": "no growth of Mo, with solid C favoured", "475 to 650 °C": "self-limited growth"}, "°C": [100, 150, 200, 250, 300, 350, 400], "Mo in a cycle": [0, 0.02, 0.021, 0, 0, 0, 0], "Mo from the precursor alone, with no sink for its carbon": [0, 0, 0.0061, 0, 0, 0, 0], "Mo from the precursor alone, if its residues can form solids, and its carbon graphite, with no barrier": [0, 0, 0.14, 3.4, 30, 79, 420], "still_changing_in_the_last_cycle": "475 °C", "earlier_cycles_that_did_grow_where_the_last_doesn't,_if_ten_or_more": {"175 °C": 11}, "C left in broken ligands by its first dose": [0, 0.023, 0.58, 13, 14, 14, 13], "at_200_°C_where_the_cycles_give_no_growth": {"left_on_each_nm2": {"O*": 14, "C2*": 2.6, "CCHCHCC*": 2.2, "C*": 0.27}, "most_limiting_step": "CO* → CO(g), in the dose and purge of HCOOH. Its barrier on the bare face is 1.91 eV. Made ten times faster both ways, it raises the growth a few cycles later from 0.021 to 0.052, the most of 44 tried that pile up no residue. Over the last 20 of 200 more cycles the mean growth is 0.062 with that haste, and 0.021 without."}}, "RPBE": {"outcomes": {"50 to 225 °C": "no growth of Mo, with solid C favoured", "250 °C": "no growth of Mo, with solid C favoured; the precursor by itself deposits more if its residues can form Mo2C", "275 to 300 °C": "no growth of Mo, with solid C favoured; the precursor by itself deposits more if its residues can form MoC", "325 to 500 °C": "no growth of Mo, with solid C favoured", "525 to 650 °C": "self-limited growth"}, "°C": [100, 150, 200, 250, 300, 350, 400], "Mo in a cycle": [0.019, 0.011, 0, 0, 0, 0, 0], "Mo from the precursor alone, with no sink for its carbon": [0, 0.011, 0.01, 0, 0, 0, 0], "the same if its residues can form solids": [0, 0.018, 0.018, 0.36, 1.2, 0, 0.0056], "Mo from the precursor alone, if its residues can form solids, and its carbon graphite, with no barrier": [0, 0.35, 10, 170, 1000, 7200, 26000], "still_changing_in_the_last_cycle": "125 °C", "earlier_cycles_that_did_grow_where_the_last_doesn't,_if_ten_or_more": {"150 °C": 11, "175 °C": 12, "200 °C": 14}, "C left in broken ligands by its first dose": [0, 0.94, 12, 14, 14, 14, 14], "at_400_°C_where_the_cycles_give_no_growth": {"left_on_each_nm2": {"C2*": 6.9, "O*": 1.1, "C*": 0.56}}}, "rev-vdW-DF2, if every adsorbate crowds every other": {"50 to 425 °C": "no growth of Mo, with solid C favoured", "450 to 650 °C": "no growth of Mo, with solid MoO2 favoured"}}, "one_simulated_cycle": {"about": "Cycle 8 of rev-vdW-DF2's simulation at 250 °C, on each nm². Only the largest amounts are given.", "doses": [{"dose": "MoHCp(CO)3", "gases_given_off_less_taken_up": {"CO(g)": 1.1, "H2(g)": 0.79, "MoHCp(CO)3(g)": -0.43, "CpH(g)": 0.07}, "left_after_its_purge": {"O*": 14, "C2*": 6.2, "C*": 1.1, "H*": 0.16, "MoCp(CO)3*": 0.067}}, {"dose": "HCOOH", "gases_given_off_less_taken_up": {"HCOOH(g)": -14000000, "H2(g)": 14000000, "CO2(g)": 14000000, "CO(g)": 11, "H2O(g)": 7.2}, "left_after_its_purge": {"O*": 14, "C2*": 5.7, "C*": 0.82}}]}, "simulated_window_up_to_400_°C": {"rev-vdW-DF2": "none", "r²SCAN+rVV10": "none", "optB88-vdW": "none", "RPBE": "none", "agreement": "No functional has one.", "rev-vdW-DF2, if every adsorbate crowds every other": "none", "self-limited growth, without the window's other conditions": {"rev-vdW-DF2": "250 °C", "r²SCAN+rVV10": "275 and 350 °C", "optB88-vdW": "225 °C", "RPBE": "none"}}}